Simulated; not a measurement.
{"formula": "Sr7Au3", "space_group": "P6_3mc", "property": "Bader charges", "method": {"name": "r²SCAN, with Bader's analysis of an all-electron density by linearised augmented plane waves (LAPW), on the structure that was relaxed by PAW", "program": "The DFT code, after a first analysis in the DFT code", "known_error": "LAPW is used since a first analysis by PAW showed a very flat density between the atoms. There a small change of the density can create, remove or multiply the electrons outside the atoms, and the DFT code warns that even a small error or strain can change an atom's charge by over 1 e. We give no figure for LAPW's own error, and these values are for one functional, one volume and one k-mesh, and for its default basis. A larger basis can still change or remove a faint maximum."}, "notes": ["Sites are numbered by element in the order of the structure's list, and are given only where an element's atoms differ by 0.05 e or more.", "A Bader charge is not an oxidation state: in a salt it's usually smaller, and in an alloy it also counts how the atoms share the space.", "Our own script averages the atoms' charges, and gives any maximum of the density on a bond between two like atoms of a non-metal or metalloid to those atoms.", "Electrons between the atoms, as in an electride, count as an atom's unless the density has a maximum there.", "The values leave out spin–orbit coupling."], "values": {"mean_charges_e": {"Sr": 0.97, "Au": -2.25}, "charges_of_unlike_sites_e": {"Sr1": 1.06, "Sr2": 1.07, "Sr3": 0.85}, "mean_basin_volumes_Å3": {"Sr": 31.0, "Au": 55.5}, "electrons_outside_the_atoms_per_formula_unit": 0.07}, "structure": {"cell": {"a": 11.091, "c": 7.234}, "sites": [["Sr", "2b", "1/3", "2/3", 0], ["Sr", "6c", 0.1248, 0.8752, 0.203], ["Sr", "6c", 0.4579, 0.5421, 0.5298], ["Au", "6c", 0.1883, 0.8117, 0.7929]], "relaxed_in": "r²SCAN", "starting_structure": "a measured one from the Crystallography Open Database"}, "ground_state": {"method": "r²SCAN", "program": "dft", "energy_above_hull_meV_per_atom": 0, "magnetic_order": "none"}, "notes_on_the_results": {"notes": ["The density has maxima away from the nuclei, whose 0.07 electrons per formula unit belong to no atom.", "Those maxima are faint: on the way to a nearby nucleus the density falls by at most 0.14%. The charges of a formula unit's atoms add up to the electrons outside the atoms, and so depend on them too.", "No other run in this record confirms LAPW's figures."]}, "run_times": {"this_property": ["r²SCAN single point with Bader charges (20 atoms, 175 k-points): 30 s on 16 vCPUs (AMD EPYC).", "r²SCAN all-electron LAPW single point with Bader charges (20 atoms, 175 k-points): 6.7 min on 4 vCPUs (Intel Xeon).", "Together these used 35 vCPU-minutes."]}}